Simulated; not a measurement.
{"formula": "Mg(H2PO2)2·6H2O", "space_group": "P4_2/nmc", "property": "relaxed structure and formation energy", "method": {"name": "r²SCAN+rVV10", "program": "dft", "known_error": "On molecular and organic crystals with hydrogen in our tests, none with a Hubbard U, it put 14 formation energies 0.1 eV per atom below their measured enthalpies, and made volumes 5% too small, on average. Its competing phases and elements may have used any of our builds. Put on one zero, their energies agreed within 0.13 meV per atom in nine of ten, but about one magnetic run in fifty ended in another state."}, "notes": ["The hull is built from a list of measured and predicted phases of these elements, in the same method. Most of those were relaxed by a learned potential and then loosely by DFT, which in a few left the potential's cell as it was.", "The formation energy leaves out zero-point energy, which matters with so much hydrogen.", "The cohesive energy is relative to free atoms, and not to free molecules.", "A label such as H1 counts that element's sites, in the structure's order.", "The formation energy is relative to hcp Mg, H₂ molecules, black P (measured enthalpies usually start from red P or else from white P, which lies higher) and O₂ molecules.", "In a crystal of molecules, the gap in r²SCAN+rVV10 was typically 35 to 45% narrower than by G₀W₀ in our tests."], "values": {"formation_energy_eV_per_atom": -1.247, "energy_above_hull_meV_per_atom": 34, "cohesive_energy_eV_per_atom": 3.83, "band_gap_eV": 6.08, "gap_is_direct": false, "least_direct_gap_eV": 6.22, "density_g_per_cm3": 1.65, "volume_Å3_per_atom": 9.1, "magnetic_order": "none", "dimensions_of_bonding": 0, "is_polar": false, "nearest_neighbours_Å": {"H–O": 0.98, "H–P": 1.41, "P–O": 1.52, "Mg–O": 2.03}, "neighbours": {"Mg": "6 O (2 at 2.03 and 4 at 2.06 Å) [MgO₆ octahedron]", "H1": "1 P at 1.41 Å", "H2": "1 O at 0.98 Å, facing 1 O at 1.72 Å (O–H···O 176°)", "H3": "1 O at 0.98 Å, facing 1 O at 1.75 Å (O–H···O 173°)", "P": "2 H at 1.41 Å and 2 O at 1.52 Å (O–P–O 115°)", "O1 and O2": "2 H at 0.98 Å (110° apart) and 1 Mg at 2.03 to 2.06 Å", "O3": "1 P at 1.52 Å"}, "lowest_mixture_of_other_formulas": [{"formula": "Mg(H2PO4)2·2H2O", "space_group": "P2_1/c", "share_of_atoms": 0.724, "formation_energy_eV_per_atom": -1.766, "structure_is_from": "the Materials Project"}, {"formula": "H2", "space_group": "I4/mmm", "share_of_atoms": 0.276, "formation_energy_eV_per_atom": -0.004, "structure_is_from": "the Materials Project"}], "energy_above_that_mixture_meV_per_atom": 34}, "measured": ["Measured at 295 K: a = 7.219 Å and c = 10.464 Å (Kuratieva et al., Acta Crystallographica E, 2003; COD 2202040). The relaxed volume is 3.2% smaller. In the measured cell, the relaxed fractional coordinates put every atom but H within 0.03 Å of its measured place, and every H within 0.25 Å. A measured place of H is often rough, above all where it was found with X-rays, which hardly see H and put it too near the atom that it is bonded to.", "Measured on Mg(PH2O2)2(H2O)6 (I41/acd): density 1.591 g/cm³ (285 K).", "Measured on Mg(PH2O2)2(H2O)6 (tetragonal, I41/acd): density 1.59 g/cm³ (285 K).", "Measured on Mg(H2PO2)2(H2O)6 (phase not stated): density 1.59 g/cm³ (285.65 K).", "Measured: volume 9.40 Å³/atom (295 K, diffraction)."], "structure": {"origin_choice": 2, "cell": {"a": 7.128, "c": 10.392}, "sites": [["Mg", "2a", 0.75, 0.25, 0.75], ["H", "8g", 0.25, 0.0942, 0.5767], ["H", "8g", 0.25, 0.6373, 0], ["H", "16h", 0.064, 0.0439, 0.8069], ["P", "4d", 0.25, 0.25, 0.4938], ["O", "4c", 0.75, 0.25, 0.5542], ["O", "8f", 0.0456, 0.9544, 0.25], ["O", "8g", 0.25, 0.0695, 0.9155]], "relaxed_in": "r²SCAN+rVV10", "before_relaxation": {"source": "a measured one from the Crystallography Open Database", "space_group": "P4_2/nmc", "origin_choice": 2, "cell": {"a": 7.219, "c": 10.464}, "sites": [["Mg", "2a", 0.75, 0.25, 0.75], ["H", "8g", 0.25, 0.101, 0.5703], ["H", "8g", 0.25, 0.658, 0.011], ["H", "16h", 0.035, 0.048, 0.7953], ["P", "4d", 0.25, 0.25, 0.4915], ["O", "4c", 0.75, 0.25, 0.5549], ["O", "8f", 0.0482, 0.9518, 0.25], ["O", "8g", 0.25, 0.0727, 0.9152]]}}, "notes_on_the_results": {"notes": ["DFT reaches this structure both by itself and after a learned potential has taken the relaxation's first steps. No distortion of lower symmetry was looked for, except any that an order of spins or orbitals brings, so the crystal may be unstable against one.", "The strongest bonds, judged by their lengths, form separate MgO₆H₁₂ and H₂PO₂ groups, and the shortest contact between those is H–O at 1.72 Å. Between atoms other than H it is O–O at 2.70 Å.", "Another structure of this formula, one from the Materials Project in space group I4_1/acd, is level with the crystal, and has nearly the same volume.", "The relaxed crystal is itself among the listed phases, one from the Materials Project, and the Materials Project or the COD lists a sample in its space group.", "No moments survive from a start with parallel spins.", "The band gap is indirect, from M to Γ. The least direct gap lies at Γ."]}, "run_times": {"relaxation_and_ground_state": ["The learned potential PET-MAD, first guess at the structure, which DFT may not use (58 atoms): 24 s on 4 vCPUs (AMD EPYC).", "r²SCAN+rVV10 single point, 2 runs (58 atoms, 36 k-points, spin-polarised): 11 to 12 s each on 16 vCPUs (AMD EPYC).", "r²SCAN+rVV10 relaxation, 4 runs (58 atoms): from 11 s (18 k-points, 7 steps) to 18 s (36 k-points, 9 steps) on 16 vCPUs, summing to 57 s.", "r²SCAN+rVV10 single point with band energies, 2 runs (58 atoms, 36 k-points): 8 s (bands at 6 k-points) and 12 s (bands at 29 k-points) on 16 vCPUs (AMD EPYC).", "Together these used 28 vCPU-minutes."]}}